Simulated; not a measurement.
{"formula": "KN3", "space_group": "I4/mcm", "property": "relaxed structure and ground state", "method": {"name": "LDA", "program": "dft", "in_general": "The crystal is relaxed with density functional theory in a plane-wave PAW code, using LDA, the local density approximation, with spin. DFT starts from a learned potential's guess (PET-MAD or PET-OMat) where that lies near the starting structure, and from the starting structure too where the guess goes far. A few collinear magnetic orders are tried wherever a moment survives, and the relaxation keeps the starting symmetry unless such an order lowers it. All this is at 0 K, for perfectly ordered crystals, without zero-point energy, spin–orbit coupling, a Hubbard U or long-range dispersion forces.", "caveats": ["Its PAW files were made for PBE, and in tests two programs' LDA formation energies typically differed by 0.01 eV per atom, and by 0.02 in oxides."]}, "structure": {"cell": {"a": 5.91, "c": 6.741}, "sites": [["K", "4a", 0, 0, 0.25], ["N", "4d", 0, 0.5, 0], ["N", "8h", 0.1403, 0.6403, 0]], "relaxed_in": "LDA", "starting_structure": "a measured one from the Crystallography Open Database", "before_relaxation": {"space_group": "I4/mcm", "cell": {"a": 6.094, "c": 7.056}, "sites": [["K", "4a", 0, 0, 0.25], ["N", "4d", 0, 0.5, 0], ["N", "8h", 0.133, 0.633, 0]]}}, "values": {"volume_Å3_per_atom": 14.72, "density_g_per_cm3": 2.29, "formation_energy_eV_per_atom": -0.403, "band_gap_eV": 4.15, "least_direct_gap_eV": 4.15, "magnetic_order": "none"}, "measured": ["Measured at an unlisted temperature: a = 6.094 Å and c = 7.056 Å (Frevel, Journal of the American Chemical Society, 1936; COD 1010391). Cells that old were often given in kX units, and so may be 0.2% too short. The relaxed volume is 10.2% smaller. In the measured cell, the relaxed fractional coordinates put every atom within 0.07 Å of its measured place."], "notes_on_the_results": {"notes": ["Relaxed KN₃: space group I4/mcm, 8 atoms in the primitive cell, 14.72 Å³ per atom, 2.29 g/cm³", "Neighbours: K has 8 N at 2.84 Å [KN₈ square antiprism; 8 more N at 3.40 Å]. N1 has 2 N at 1.17 Å (180° apart). N2 has 1 N at 1.17 Å and 4 K at 2.84 Å. The shortest K–K distance is 3.37 Å.", "Formation energy: −0.403 eV per atom, from bcc K (space group Im-3m) and N₂ molecules.", "Magnetism: no moments survive from a start with parallel spins.", "Band gap (LDA): 4.15 eV, direct, at the zone-boundary point k = (0, 0, 1). Here k is in the reciprocal axes of the conventional cell."]}, "run_times": {"this_calculation": ["LDA single point, 2 runs (8 atoms): 1 s (7×7×7 k-mesh) and 5 s (72 k-points, spin-polarised) on 4 vCPUs (AMD EPYC).", "LDA relaxation (8 atoms, 72 k-points, 6 steps): 8 s on 4 vCPUs (AMD EPYC).", "LDA single point with band energies, 2 runs (8 atoms, 72 k-points): 1 s (bands at 8 k-points) and 2 s (bands at 62 k-points) on 4 vCPUs (AMD EPYC).", "Together these used 68 vCPU-seconds."]}}